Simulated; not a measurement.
{"formula": "Fr2TlCoF6", "space_group": "Immm", "property": "electric field gradients and quadrupole couplings", "method": {"name": "r²SCAN+U (U = 2.3 eV on Co)", "program": "dft", "known_error": "In our tests on 74 crystals, none a known magnet or with a U, 83 quadrupole couplings lay typically 10% from the measured ones, but small ones can be far off, and in four salts with nearly degenerate d orbitals Fe's Mössbauer splittings were mostly 1.6 to 3 times too large."}, "notes": ["The gradients are for atoms at rest. Vzz is the tensor's principal value of largest size. A coupling is the size of eQVzz/h, for the isotope's tabulated quadrupole moment Q (Stone, IAEA, INDC(NDS)-0833, 2021). A site's number counts its element's sites in the structure's order.", "Spin–orbit coupling is left out, which can move the gradients at and beside Tl. In our tests it moved some heavy elements' by next to nothing, and Bi's in Bi₂Se₃ by over half.", "We haven't compared a gradient at Fr and Tl with measurement, so the known error doesn't cover it.", "The gradients are those of the magnetic state, whose order, uneven filling of the orbitals or slight distortion can give a site a gradient or an asymmetry that the structure's symmetry forbids. Where it makes a site's atoms differ, the largest is given. An NQR line leaves out the hyperfine field of that order, which would split it.", "The remaining notes are on the crystal's structure and ground state.", "Nearly all the compounds of Fr from which the hull is built are copies of like elements' compounds, so a missing competing phase is likelier than usual.", "In our tests on five chlorides and bromides, the gap in r²SCAN with a U was up to 1.5 eV too narrow. We have tested no fluoride, whose gap may be several eV too narrow.", "r²SCAN+U can choose the wrong magnetic order, or give one to a crystal that really has none.", "With a U, an order of the d orbitals can distort a crystal far more than it really does."], "caution": "Some of these results are doubtful; see the notes after them.", "values": {"sites": {"Fr": {"Vzz_1e21_V_per_m2": -1.9, "asymmetry": 0.93}, "Tl": {"Vzz_1e21_V_per_m2": -1.98, "asymmetry": 0.43}, "Co": {"Vzz_1e21_V_per_m2": 23.2, "asymmetry": 0.09, "Vzz_axis": "along b", "isotope": "59Co", "quadrupole_coupling_size_MHz": 235, "highest_NQR_line_MHz": 50.3}, "F1": {"Vzz_1e21_V_per_m2": 8.19, "asymmetry": 0.27}, "F2": {"Vzz_1e21_V_per_m2": 8.49, "asymmetry": 0.14}}}, "structure": {"cell": {"a": 6.512, "b": 6.545, "c": 9.281}, "sites": [["Fr", "4i", 0, 0, 0.2508], ["Tl", "2b", 0, 0.5, 0.5], ["Co", "2d", 0.5, 0, 0.5], ["F", "4j", 0.5, 0, 0.2891], ["F", "8n", 0.2051, 0.2894, 0]], "relaxed_in": "r²SCAN+U (U = 2.3 eV on Co)", "starting_structure": "a guess, made by putting other elements into another crystal's structure, with its cell estimated from like compounds, by learned potentials and a fit to DFT's volumes"}, "ground_state": {"method": "r²SCAN+U", "program": "dft", "energy_above_hull_meV_per_atom": 17, "magnetic_order": "antiferromagnetic"}, "notes_on_the_results": {"notes": ["By Löwdin's projections, Co's d orbitals hold 6.71 electrons, and dxy + dx²−y² − (dxz + dyz)/2 − dz² is +0.78, with z along the axis of Vzz. These counts move charge from anions to cations, so they compare only between sites with like neighbours, and to about 0.03 electron. A positive imbalance makes Vzz more positive, but uneven p orbitals, which aren't counted, often outweigh it.", "Where the asymmetry is near 1, Vzz's sign and axis say little.", "The remaining notes are on the crystal's structure and ground state.", "The crystal's structure is within 0.1 Å of space group Fm-3m.", "The crystal's relaxation began in space group Fm-3m with 10 atoms in the primitive cell, and didn't keep that symmetry.", "The electrons with a U may settle in several states, and this is the lowest that a search found in this cell."]}, "run_times": {"this_property": ["r²SCAN+U single point with electric field gradients (20 atoms, 108 k-points, spin-polarised): 43 s on 16 vCPUs (Intel Xeon).", "r²SCAN+U single point (20 atoms, 108 k-points, spin-polarised): 43 s on 16 vCPUs (Intel Xeon).", "Together these used 23 vCPU-minutes."]}}